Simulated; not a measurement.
{"film": "amorphous Sc₂O₃", "gas": "Kr", "method": "Plane-wave PAW DFT in VASP 6.6.1, at Γ, in fixed periodic cells with one neutral molecule or atom of the gas. The learned potential PET-MAD-S 1.6, with D3, proposed the sites and paths, and chose the optimiser's steps. Any structure here was then relaxed on r²SCAN+rVV10's own forces, with a cutoff of 400 eV and VASP's standard PAW datasets for most non-metals. Those settings also gave the vibrations, and leave multiple bonds such as N₂'s about 1% too long. Energies are single points at those structures, with more accurate datasets and a cutoff of 600 eV, in r²SCAN+rVV10, rev-vdW-DF2, PBE0-D3(BJ) and r²SCAN. The last lacks long-range dispersion, and any of them may prefer another site or path than the first's. Spin is assumed to be absent. Energies have no zero-point or thermal term, unless they say so.", "cells": "The film is modelled by 6 periodic cells, with no surface, which were chosen from 11 for a low energy and a wide gap. First the learned potential PET-MAD-S 1.6 quenched them from the melt at a median of about 300 K/ps, with springs to keep hot anions from pairing. r²SCAN, in an earlier build of our DFT code, then aged each by keeping whichever of over 100 local disturbances lowered it, and r²SCAN+rVV10 relaxed it to zero stress. This case tried 5 of them, with their atoms relaxed again in VASP.", "check_against_measurements": "This case has no verdict of its own. r²SCAN+rVV10's medians, with zero-point energy, were compared with measurements by marks that were set beforehand. Plain, melt-quenched amorphous SiO₂ passes, against silica glass. For He, Ne, H₂, O₂, Ar and N₂ the barriers to diffusion are off by 0.11 eV (14%) on average, and the permeabilities, at 200 to 1,000 °C, by a factor of 5. With Kr too, the permeabilities' activation energies are off by 0.16 eV (19%). Ar's barriers are too high, and O₂'s and N₂'s too low. SiO₂ of ordinary density that was built by bond switching is too open: its permeabilities are about 30 times too high, and their activation energies just miss their mark of 25%. A looser set of four barriers to diffusion, whose real films may differ from these cells, is off by 44%, and misses its mark of 35%. He's in amorphous ZrSiO₄ is within 1%, and water's is too low by under 10% in SiO₂ and by about a quarter in porous SiCOH, but H₂'s in hydrogenated carbon is six times too high. Against membranes that probably have pores or defects, with no mark, the activation energies of He and H₂ in SiC:H are six to eight times too high, and in the most methylated SiCOH, He's is about 20% too high and CO₂'s a third of the measured one. So a deposited film may pass a gas far more easily than these cells do.", "known_errors": "These are of the barrier to permeation in r²SCAN+rVV10, with percentages of the values' mean size. A case's cells scatter by 0.42 eV (37%) on average, as a standard deviation, so a median of five is itself rough. In cells of 22 films, nearly all of light elements, eight k-points or single points in a second code (our DFT code) each moved it by under 0.01 eV (under 1%) on average. Relaxing at the final settings moved it by 0.02 eV (1%), mostly through one cell that fell by a fifth. In the learned potential, eight copies of the cell with one molecule lowered it by 0.04 eV (3%) on average, and by up to 0.12 eV, in the 20 that converged. A harder search from another seed gave the same value, to 0.03 eV, in 24 of 28 cells, a lower one in two, a higher one in one, and no path in one. ", "film_alone": {"atoms_in_a_cell": {"O": 63, "Sc": 42}, "density_g_per_cm3": 3.84, "median_gap_at_Γ_eV": {"r²SCAN+rVV10": 4.22, "rev-vdW-DF2": 3.73, "PBE0-D3(BJ)": 6.22, "r²SCAN": 4.23}}, "definitions": "A cell's path is the lowest that was found on which the gas can go on without end, in any one direction, through the periodic film. A window is a narrow place between two voids, and a top is a maximum of the energy along a path. The barrier to permeation is the highest top's energy minus the free gas's, and is negative where the whole path lies below that. The barrier to diffusion is that top's energy minus the cell's lowest site's, for a gas that has come to equilibrium among the sites. The gas has to stay whole, with no new covalent bond, though it may bind to a metal's ion, and H₂O, NH₃, HF and H₂ to any cation. Nothing here includes pinholes, cracks, grain boundaries, pores wider than a cell or transport after a reaction, any of which can carry far more in a real film. The potential searched the windows, dropping any hop in which the gas reacts, and it alone shows that a path joins up. DFT converged those of its tops that could be the highest, and their rivals, and then relaxed to both sides of the highest. A ring is a loop of the film's bonds at that top. The gas is followed in straight lines from the top to the minima on both sides, and may cross the smallest ring well before or after the top, which counts only if that ring is still whole. A larger ring is also named if one was found around the gas at the top. A top's lowest vibration is taken for the one along the path, and is left out. The gas's vibrations are harmonic, with the film held. One whose force constant is negative or under 0.05 eV/Å² is listed as soft, and is raised to that wherever it's used. The film's strain energy is that of its atoms as they stand, with the gas taken away, minus the relaxed film's. Two of the film's atoms count as bonded up to 0.33 Å beyond their covalent radii's sum, but not a metal to a metal, Si or Ge, nor two cations that only share an edge. A bond is listed as broken or made only if their distance also changes by more than 0.5 Å.", "cells_with_a_value": 5, "doubts": ["Some of these results are doubtful; see the notes after them."], "median_barrier_to_permeation_eV": {"r²SCAN+rVV10": 5.86, "rev-vdW-DF2": 5.8, "PBE0-D3(BJ)": 5.78, "r²SCAN": 6.25}, "methods_with_dispersion_agree_on_that": {"on_the_sign": true, "spread_eV": 0.08, "as_a_percent_of_r²SCAN+rVV10's": 1}, "median_barrier_to_diffusion_eV": {"r²SCAN+rVV10": 3.07, "rev-vdW-DF2": 2.99, "PBE0-D3(BJ)": 3.0, "r²SCAN": 3.04}, "r²SCAN+rVV10's_medians_with_the_gas's_zero-point_energy_eV": {"permeation": 5.89, "diffusion": 3.07}, "rough_permeability": {"about": "By transition-state theory at each cell's highest top alone: (kT/h) × (q_top/q_gas) × exp(−E/kT) × L²/(3V) ÷ RT. E is the barrier to permeation with no zero-point energy, L the path's repeat and V the cell's volume. q_top is the partition function of the gas's vibrations there, less the lowest, and q_gas the free ideal gas's in a unit volume, both from the bottoms of their wells. Every method takes r²SCAN+rVV10's vibrations. For a dilute gas, the flux through a film is this times the difference in pressure, divided by the thickness. It leaves out other paths and tops, tunnelling, the film's own motion and any change in the film on heating. It's therefore uncertain by a power of ten at best, and by many where the barrier is high, the film is cold or the cells differ.", "median_log10_of_mol_per_m_s_Pa": {"25 °C": {"r²SCAN+rVV10": -113.8, "rev-vdW-DF2": -112.7, "PBE0-D3(BJ)": -112.3, "r²SCAN": -120.4}, "200 °C": {"r²SCAN+rVV10": -77.0, "rev-vdW-DF2": -76.3, "PBE0-D3(BJ)": -76.1, "r²SCAN": -81.1}, "400 °C": {"r²SCAN+rVV10": -58.4, "rev-vdW-DF2": -57.9, "PBE0-D3(BJ)": -57.7, "r²SCAN": -61.3}}, "r²SCAN+rVV10's_in_each_cell": {"25 °C": [-110.5, -116.9, -124.7, -102.6, -113.8], "200 °C": [-75.1, -79.1, -84.0, -70.0, -77.0], "400 °C": [-57.2, -59.9, -63.4, -53.6, -58.4]}}, "by_cell": {"cell 1": {"search": "The potential tried 71 windows and relaxed 199 hops among 67 sites, in 75,538 force calls. The path repeats after 11.0 Å. DFT was run at 3 of its 9 tops, and at 2 of rival paths.", "highest_top": {"energy_above_the_free_gas_eV": {"r²SCAN+rVV10": 5.64, "rev-vdW-DF2": 5.63, "PBE0-D3(BJ)": 5.4, "r²SCAN": 6.01}, "r²SCAN+rVV10": {"it_is": "a converged saddle", "zero-point_energy_above_the_free_gas's_eV": 0.03, "gas's_wavenumbers_per_cm": [220, 250], "nearest_contacts_Å": "Kr···O 2.43, Kr···O 2.46, Kr···O 2.55, Kr···Sc 2.60, Kr···Sc 2.63, Kr···Sc 2.64", "gas's_Bader_charge": 0.0, "from_its_centre_to_the_untouched_film's_nearest_atom_Å": 1.99, "film's_largest_move_Å": "O 0.54", "film's_strain_energy_eV": 2.02, "film's_bonds_changed": {"broken": {"Sc–O": 3}, "made": {"Sc–O": 1}}, "film's_atoms_within_4_Å_of_that_centre": "O -2.03 -0.62 -1.19; O 1.88 1.58 0.12; O 1.02 -1.88 1.38; Sc 2.55 -0.48 0.22; Sc 0.13 2.61 -0.34; Sc -0.68 -2.54 0.21; O -1.57 2.02 0.96; O -1.69 -1.17 1.83; O 1.97 -0.96 -1.67; O -0.26 1.88 -2.16; Sc -2.80 0.08 0.66; Sc 0.06 -1.14 3.08; Sc -1.86 0.81 -2.74; O 0.09 0.91 3.64; Sc 2.44 2.13 1.92; Sc 1.45 -0.16 -3.50; O 0.17 -3.65 -1.29; O 2.40 1.48 -2.76; O 0.86 3.49 1.66; O 3.22 0.30 2.30; Sc -0.81 2.74 2.78"}}, "barrier_to_diffusion_eV": {"r²SCAN+rVV10": 2.98, "rev-vdW-DF2": 2.89, "PBE0-D3(BJ)": 2.87, "r²SCAN": 2.95}, "the_step_across_that_top_in_r²SCAN+rVV10": {"gas's_move_Å": 2.5, "film's_largest_move_Å": 1.3, "smallest_ring_found_that_the_gas_passes_through": "Sc₄O₄", "larger_ring_found_around_the_gas_at_the_top": "Sc₅O₅", "top_above_the_minima_on_its_two_sides,_at_the_relaxations'_settings_eV": [0.27, 2.1]}}, "cell 2": {"search": "The potential tried 70 windows and relaxed 222 hops among 84 sites, in 73,790 force calls. The path repeats after 10.9 Å. DFT was run at 1 of its 13 tops, and at 0 of rival paths.", "highest_top": {"energy_above_the_free_gas_eV": {"r²SCAN+rVV10": 6.03, "rev-vdW-DF2": 5.99, "PBE0-D3(BJ)": 5.93, "r²SCAN": 6.42}, "r²SCAN+rVV10": {"it_is": "a converged saddle", "zero-point_energy_above_the_free_gas's_eV": 0.03, "gas's_wavenumbers_per_cm": [180, 230], "nearest_contacts_Å": "Kr···O 2.41, Kr···O 2.53, Kr···Sc 2.58, Kr···O 2.68, Kr···O 2.69, Kr···Sc 2.70", "gas's_Bader_charge": -0.02, "from_its_centre_to_the_untouched_film's_nearest_atom_Å": 1.62, "film's_largest_move_Å": "O 1.06", "film's_strain_energy_eV": 3.01, "film's_bonds_changed": {"broken": {"Sc–O": 4}, "made": {"Sc–O": 5}}, "film's_atoms_within_4_Å_of_that_centre": "O -1.91 0.41 -1.41; O 1.64 1.85 -0.51; Sc 0.56 -1.71 1.85; O 0.92 0.10 2.51; O -1.01 -2.47 0.34; Sc -0.57 2.06 -1.65; O 1.84 -2.05 0.15; Sc 2.18 1.39 1.34; Sc -2.60 -1.56 -0.72; Sc 0.41 -2.97 -1.27; O -1.37 -1.98 -2.32; Sc -0.59 1.44 3.14; Sc 2.49 1.13 -2.27; O 0.97 2.80 2.16; O -1.99 -0.11 3.19; O -1.75 2.72 1.94; O -0.14 3.82 -0.51; Sc 3.71 -1.36 -0.13; O 0.91 2.42 -2.99; Sc -3.59 1.36 -0.97; O 3.68 -0.17 1.56; Sc -1.94 -0.33 -3.48"}}, "barrier_to_diffusion_eV": {"r²SCAN+rVV10": 3.07, "rev-vdW-DF2": 2.99, "PBE0-D3(BJ)": 2.97, "r²SCAN": 3.04}, "the_step_across_that_top_in_r²SCAN+rVV10": {"gas's_move_Å": 3.5, "film's_largest_move_Å": 1.0, "smallest_ring_found_that_the_gas_passes_through": "Sc₄O₄", "top_above_the_minima_on_its_two_sides,_at_the_relaxations'_settings_eV": [2.62, 2.26]}}, "cell 3": {"search": "The potential tried 70 windows and relaxed 292 hops among 88 sites, in 90,808 force calls. The path repeats after 11.0 Å. DFT was run at 3 of its 15 tops, and at 9 of rival paths. It found a dip beside the highest, and so searched on beyond that.", "highest_top": {"energy_above_the_free_gas_eV": {"r²SCAN+rVV10": 6.49, "rev-vdW-DF2": 6.39, "PBE0-D3(BJ)": 6.49, "r²SCAN": 6.87}, "r²SCAN+rVV10": {"it_is": "a converged saddle", "zero-point_energy_above_the_free_gas's_eV": 0.03, "gas's_wavenumbers_per_cm": [180, 240], "nearest_contacts_Å": "Kr···Sc 2.52, Kr···O 2.56, Kr···O 2.60, Kr···Sc 2.66, Kr···O 2.67, Kr···O 2.69", "gas's_Bader_charge": -0.01, "from_its_centre_to_the_untouched_film's_nearest_atom_Å": 0.7, "film's_largest_move_Å": "O 2.22", "film's_strain_energy_eV": 3.87, "film's_bonds_changed": {"broken": {"Sc–O": 12}, "made": {"Sc–O": 8}}, "film's_atoms_within_4_Å_of_that_centre": "Sc -2.07 1.41 0.27; O 2.03 -0.86 1.29; O 0.44 -0.30 -2.55; Sc 1.57 -2.00 -0.75; O -0.99 2.02 -1.43; O -1.93 0.04 1.87; Sc 0.02 -0.95 2.54; O 0.25 -2.68 0.60; Sc 2.16 1.29 1.50; O 1.90 2.27 -0.42; Sc 0.97 1.85 -2.32; O -3.09 -0.10 -0.56; Sc -1.47 0.63 -2.88; O 1.32 0.52 3.25; O -1.78 2.76 1.77; O 1.12 3.07 2.05; O 0.77 -3.10 -2.27; O -2.13 -3.13 -1.19"}}, "barrier_to_diffusion_eV": {"r²SCAN+rVV10": 4.26, "rev-vdW-DF2": 4.07, "PBE0-D3(BJ)": 4.38, "r²SCAN": 4.26}, "the_step_across_that_top_in_r²SCAN+rVV10": {"gas's_move_Å": 3.0, "film's_largest_move_Å": 2.2, "smallest_ring_found_that_the_gas_passes_through": "Sc₅O₅", "top_above_the_minima_on_its_two_sides,_at_the_relaxations'_settings_eV": [0.03, 3.41]}}, "cell 4": {"search": "The potential tried 70 windows and relaxed 177 hops among 67 sites, in 77,477 force calls. The path repeats after 10.8 Å. DFT was run at 4 of its 10 tops, and at 9 of rival paths.", "highest_top": {"energy_above_the_free_gas_eV": {"r²SCAN+rVV10": 5.18, "rev-vdW-DF2": 5.12, "PBE0-D3(BJ)": 5.22, "r²SCAN": 5.61}, "r²SCAN+rVV10": {"it_is": "a converged saddle", "zero-point_energy_above_the_free_gas's_eV": 0.02, "gas's_wavenumbers_per_cm": [170, 220], "nearest_contacts_Å": "Kr···O 2.53, Kr···O 2.60, Kr···Sc 2.68, Kr···O 2.71, Kr···Sc 2.71, Kr···O 2.84", "gas's_Bader_charge": -0.01, "from_its_centre_to_the_untouched_film's_nearest_atom_Å": 1.44, "film's_largest_move_Å": "Sc 1.20", "film's_strain_energy_eV": 3.02, "film's_bonds_changed": {"broken": {"Sc–O": 4}, "made": {"Sc–O": 6}}, "film's_atoms_within_4_Å_of_that_centre": "O 1.26 -2.19 -0.20; O 1.68 1.89 0.59; Sc 0.38 2.46 -0.98; O -1.63 1.85 -1.13; Sc -0.67 -2.60 -0.36; O -2.80 -0.43 -0.14; Sc 2.34 -1.22 1.23; O -0.96 1.55 2.27; O -1.30 -1.40 2.22; O 1.21 -0.32 2.71; Sc -2.55 1.39 0.72; O -1.38 -1.53 -2.18; Sc -2.62 0.19 -2.02; Sc 1.21 1.87 2.51; O 0.99 1.03 -3.09; Sc -0.04 -0.74 -3.56; Sc -0.90 -0.08 3.68; Sc -3.30 -1.44 1.54; O 3.88 0.18 0.68"}}, "barrier_to_diffusion_eV": {"r²SCAN+rVV10": 3.96, "rev-vdW-DF2": 3.75, "PBE0-D3(BJ)": 4.02, "r²SCAN": 3.98}, "the_step_across_that_top_in_r²SCAN+rVV10": {"gas's_move_Å": 3.3, "film's_largest_move_Å": 1.5, "smallest_ring_found_that_the_gas_passes_through": "Sc₅O₅", "top_above_the_minima_on_its_two_sides,_at_the_relaxations'_settings_eV": [0.78, 2.45]}}, "cell 5": {"search": "The potential tried 70 windows and relaxed 319 hops among 89 sites, in 88,271 force calls. The path repeats after 15.0 Å. DFT was run at 2 of its 15 tops, and at 3 of rival paths. It found a dip beside the highest, and so searched on beyond that.", "highest_top": {"energy_above_the_free_gas_eV": {"r²SCAN+rVV10": 5.86, "rev-vdW-DF2": 5.8, "PBE0-D3(BJ)": 5.78, "r²SCAN": 6.25}, "r²SCAN+rVV10": {"it_is": "a converged saddle", "zero-point_energy_above_the_free_gas's_eV": 0.02, "gas's_wavenumbers_per_cm": [170, 210], "nearest_contacts_Å": "Kr···O 2.54, Kr···Sc 2.65, Kr···Sc 2.68, Kr···O 2.69, Kr···O 2.70, Kr···O 2.77", "gas's_Bader_charge": -0.02, "from_its_centre_to_the_untouched_film's_nearest_atom_Å": 1.29, "film's_largest_move_Å": "O 1.58", "film's_strain_energy_eV": 3.94, "film's_bonds_changed": {"broken": {"Sc–O": 7}, "made": {"Sc–O": 7}}, "film's_atoms_within_4_Å_of_that_centre": "O 0.34 1.17 -2.22; Sc 1.19 -2.08 1.13; Sc 1.14 0.83 2.28; O -0.91 -1.91 -1.66; O -2.02 1.75 0.38; O 1.84 -1.93 -0.74; O -0.25 -0.76 2.69; Sc -2.03 0.29 1.97; Sc -0.95 2.38 -1.37; O 2.13 2.05 1.04; O 2.40 -0.69 2.02; Sc -0.55 -0.36 -3.16; O -0.66 1.84 2.61; Sc -1.88 -2.76 -0.09; O -2.19 0.86 -2.51; O -2.56 -1.75 1.54; O -0.14 -3.61 0.72; Sc 3.49 1.24 -0.20; Sc 0.74 -3.09 -2.10"}}, "barrier_to_diffusion_eV": {"r²SCAN+rVV10": 3.02, "rev-vdW-DF2": 2.88, "PBE0-D3(BJ)": 3.0, "r²SCAN": 3.02}, "the_step_across_that_top_in_r²SCAN+rVV10": {"gas's_move_Å": 2.3, "film's_largest_move_Å": 2.3, "smallest_ring_found_that_the_gas_passes_through": "Sc₅O₅", "top_above_the_minima_on_its_two_sides,_at_the_relaxations'_settings_eV": [1.71, 1.09]}}}, "notes_on_the_results": {"doubts": ["The search in cell 1 stopped at its limit, so a lower path is more likely to have been missed there.", "The search in cell 2 stopped at its limit, so a lower path is more likely to have been missed there.", "At cell 3's highest top, the film has settled 0.20 eV below its first form, even with the gas taken out, so that energy counts from the settled film.", "The search in cell 3 stopped at its limit, so a lower path is more likely to have been missed there.", "The search in cell 4 stopped at its limit, so a lower path is more likely to have been missed there.", "In cell 5, r²SCAN+rVV10 failed at 2 of the proposed tops, which the path then had to avoid, so it may be too high.", "The search in cell 5 stopped at its limit, so a lower path is more likely to have been missed there."]}, "run_times": ["r²SCAN+rVV10 relaxation and vibrations of the free gas, in VASP (1 atoms): 47 s on 16 vCPUs (AMD EPYC).", "single points in r²SCAN+rVV10, then rev-vdW-DF2, then r²SCAN, then PBE0-D3(BJ), in VASP, 17 runs (1 to 106 atoms): 177 to 9,156 s each on 16 vCPUs (AMD EPYC, Intel Xeon).", "r²SCAN+rVV10 relaxation of the film alone, in VASP, 15 runs (105 atoms): 303 to 2,625 s each on 16 vCPUs (AMD EPYC, Intel Xeon).", "the search for sites and paths with the learned potential PET-MAD-S 1.6, 5 runs (106 atoms): 7,872 to 11,482 s each on 16 vCPUs (AMD EPYC, Intel Xeon).", "r²SCAN+rVV10 relaxation of the gas at a site, in VASP, 13 runs (106 atoms): 308 to 847 s each on 16 vCPUs (AMD EPYC, Intel Xeon).", "r²SCAN+rVV10 search for the saddle at a top, in VASP, 38 runs (106 atoms): 650 to 12,439 s each on 16 vCPUs (AMD EPYC, Intel Xeon).", "r²SCAN+rVV10 relaxations from both sides of the highest top, in VASP, 6 runs (106 atoms): 1,605 to 4,006 s each on 16 vCPUs (AMD EPYC, Intel Xeon).", "single points in r²SCAN+rVV10, in VASP, 10 runs (105 atoms): 372 to 965 s each on 16 vCPUs (AMD EPYC, Intel Xeon).", "r²SCAN+rVV10 vibrations of the gas in the held film, in VASP, 10 runs (106 atoms): 578 to 918 s each on 16 vCPUs (AMD EPYC, Intel Xeon).", "r²SCAN+rVV10 second search for a saddle, with the electrons converged to 1e-7 eV, in VASP, 7 runs (106 atoms): 1,191 to 3,585 s each on 16 vCPUs (AMD EPYC, Intel Xeon)."]}